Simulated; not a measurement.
{"step": "As• + H₂O → As–OH + H", "site": "a dangling bond on As, backed by three Ga", "place": "1.2 Å into the GaAs from interface 2, the lower (110) face of GaAs under HfO₂", "stack": "HfO₂ on GaAs(110)", "series": ["a molecule that passivates one dangling bond and frees an H atom (at H110, a dangling bond on As, backed by three Ga) in a stack of HfO₂ on GaAs(110), by the molecule", "the step X• + H₂O → X–OH + H (X is the site's own atom), at the dangling bonds in a stack of HfO₂ on GaAs(110)"], "model": "The clean cell has 217 atoms and is 11.3 × 12.0 Å in the plane. It repeats 16 Å of GaAs and 11 Å of amorphous HfO₂, with no vacuum. The cell is a periodic stack of 16 Å of GaAs(110), at its own r²SCAN lattice in the plane, and 11 Å of amorphous HfO₂, of about 9.7 g/cm³. The channel's two faces have 10 As–Hf, 10 Ga–O, 2 Ga–H and 2 As–H bonds. The film has just enough oxygen to close every shell. The learned potentials NEP89 and PET-MAD melted the film and cooled it over about 160 ps, with restraints that kept the faces' chosen bonds, the layers and a small dipole, and kept it from crystallising. It was chosen from several such quenches for a clean gap and a weak field in the channel, in r²SCAN. r²SCAN made and undid 12 defects in it, to let it settle, and relaxed its atoms and its period. A real interface has many local structures, and this is only one model. Its faces' As was allowed to bond to the film's metal but not to O, which sets a large dipole. One As atom there is threefold. In HSE06 the film's bands, and probably its defects' levels with them, lie 1.1 eV lower against the channel than on a cation-terminated (001) face, and the barrier for electrons is 1.0 eV in place of 2.1.", "method": "Plane-wave PAW DFT in our DFT code, with waves that fade out about a cutoff of 510 eV and end at 561, the one k-point (¼, ¼, ¼) and 0.01 eV of Gaussian smearing. A model of springs sketched routes for this step, with its possible partners and the sides from which they meet. A learned potential followed those, and proposed 4 routes. The meta-GGA r²SCAN took a single point at each one's top, and relaxed the ends of each, with all atoms free in a fixed lattice. It ran a climbing-image nudged elastic band of five inner images on 2 of them, and the one with about the lowest top is given, with a preference for the named bonds and for low ends. The screened hybrid HSE06 then relaxed that route's ends and band again. The values in the double range-separated hybrid HISS and the long-range corrected hybrid LC-ωPBE are single points on HSE06's structures. The values in r²SCAN+rVV10 and the GGA RPBE are single points on r²SCAN's structures. The periodic images of each stage's fitted dipole are removed by this study's own model of layered dielectrics. Every functional's start, top and end were solved with a search for lower electronic states. This is one step at one site of one model, and another mechanism can be lower. The energies have no vibrations, tunnelling or temperature.", "known_errors": "Against 10 measured activation energies of H₂'s reaction with dangling bonds and of the H's loss, with zero-point terms, HSE06 was 0.35 eV off on average (16% of their size). That missed our marks, but beat predicting no change between like cases. The others' mean misses were: HISS 0.36 eV (17%), r²SCAN 0.39 eV (18%). At the Si and Ge of a channel, its barriers counted from H₂ in the gas were on average 0.33 eV too low (21%), and its energies to free an H atom 0.48 eV too high (18%). Some of the measured barriers count from H₂ dissolved in the oxide, which could move that first error by 0.1 eV (6%) either way. Those are all in Si, SiGe, SiC or SiO₂, and no other material's, passivant's or step's energy was checked. In 162 cases drawn at random, a wider search from another seed found a top over 0.1 eV lower in r²SCAN for 11, by up to 1.05 eV (65% of its barrier). In 124 cases, VASP's r²SCAN barrier on the same structures differed by 0.01 eV on average (0.9%). A site alone was relaxed once from the clean stack's structure, with no search for lower forms. ", "notes": ["In HSE06 and r²SCAN the H that is given off ends bonded to As12 and Hf152, and not as a free atom.", "In HSE06 and r²SCAN the program warned that an end may lie above its minimum, which would make the barrier from it too low.", "In HSE06 and r²SCAN the end lies under 0.03 eV below the top, and so is hardly a minimum.", "In HSE06 the path from the end has to climb at least 0.50 eV out of a well past the top, which is more than its barrier. So no rate is given that way.", "In HSE06 the path passes a well of at least 0.50 eV, so it is more than one step, and only one of its tops was climbed.", "In HSE06 the path dips at least 0.47 eV under its start on that side of the top, so the barrier from that dip is higher.", "In r²SCAN the path from the end has to climb at least 0.63 eV out of a well past the top, which is more than its barrier. So no rate is given that way.", "In r²SCAN the path passes a well of at least 0.63 eV, so it is more than one step, and only one of its tops was climbed.", "In r²SCAN the path dips at least 0.63 eV under its start on that side of the top, so the barrier from that dip is higher.", "In LC-ωPBE the top's final energy lies 0.04 eV under an end's, which stands for it."], "conventions": "The reaction energy is the end's less the start's. Each is this route's own local minimum, with the reactants or the products side by side, and their lowest form can lie well under it. Atoms keep their numbers in the clean stack, but for added ones and the site's own H, which follow those, and z runs across the layers. Each near atom is given in one periodic image, so a bond may cross the cell's edge. An IAO charge is an atom's charge in our DFT code's intrinsic atomic orbitals.", "bonds_in_HSE06": {"broken": ["As12–Ga21", "O218–H220"], "formed": ["As12–O218", "As12–H220", "Hf152–H220"]}, "barrier_eV": {"HSE06": 2.1, "HISS": 2.25, "LC-ωPBE": 2.36, "r²SCAN": 2.02, "r²SCAN+rVV10": 2.02, "RPBE": 1.9}, "reverse_barrier_eV": {"HSE06": 0.01, "HISS": 0.0, "LC-ωPBE": 0.0, "r²SCAN": 0.0, "r²SCAN+rVV10": 0.0, "RPBE": 0.04}, "reaction_energy_eV": {"HSE06": 2.08, "HISS": 2.25, "LC-ωPBE": 2.36, "r²SCAN": 2.02, "r²SCAN+rVV10": 2.02, "RPBE": 1.86}, "eV over the neutral dangling bond alone and H₂O in the gas": {"start": {"HSE06": -0.35, "HISS": -0.47, "LC-ωPBE": -0.46, "r²SCAN": -0.65, "r²SCAN+rVV10": -0.91, "RPBE": 0.3}, "top": {"HSE06": 1.75, "HISS": 1.78, "LC-ωPBE": 1.9, "r²SCAN": 1.37, "r²SCAN+rVV10": 1.11, "RPBE": 2.19}, "end": {"HSE06": 1.73, "HISS": 1.78, "LC-ωPBE": 1.9, "r²SCAN": 1.37, "r²SCAN+rVV10": 1.11, "RPBE": 2.15}}, "agreement_of_the_functionals": {"spread_of_the_barrier": "0.46 eV, or 22% of HSE06's barrier", "all_give_the_reaction_energy_one_sign": true}, "paths": {"HSE06": {"distance_along_it_angstrom": [0.0, 0.99, 1.92, 3.47, 4.69, 5.79, 6.27], "uncorrected_energy_eV": [0.0, 0.03, -0.47, 0.54, 1.91, 2.12, 2.1], "lengths_angstrom": {"As12–Ga21": [2.46, 2.5, 2.46, 2.67, 3.43, 3.17, 2.89], "As12–O218": [3.17, 3.27, 3.53, 3.36, 2.66, 1.97, 1.89], "As12–H220": [2.27, 1.52, 1.49, 1.52, 1.53, 1.62, 1.69], "Hf152–H220": [3.21, 3.65, 4.24, 3.13, 2.34, 2.14, 2.07], "O218–H220": [0.98, 1.85, 2.63, 2.1, 2.19, 2.16, 2.23]}}, "r²SCAN": {"distance_along_it_angstrom": [0.0, 0.95, 1.81, 3.24, 4.58, 5.66, 6.03], "uncorrected_energy_eV": [0.0, -0.14, -0.63, 0.17, 1.73, 2.04, 2.03], "lengths_angstrom": {"As12–Ga21": [2.45, 2.49, 2.46, 2.58, 3.37, 3.11, 2.91], "As12–O218": [3.15, 3.21, 3.52, 3.36, 2.73, 1.99, 1.92], "As12–H220": [2.24, 1.52, 1.49, 1.51, 1.54, 1.62, 1.68], "Hf152–H220": [3.21, 3.63, 4.21, 3.33, 2.37, 2.12, 2.07], "O218–H220": [0.99, 1.79, 2.6, 2.11, 2.19, 2.16, 2.22]}}}, "hydrogen's_vibrations_in_r²SCAN": {"moving_atoms_with_all_others_held": ["H220"], "harmonic_modes_per_cm": {"start": [634, 1126, 3107], "top": [643, 1017, 1543], "end": [709, 926, 1430]}, "note": "The top's unstable mode needs atoms that are held here, so it isn't among these, and the top's zero-point term keeps a mode too many.", "zero_point_energy_to_add_eV": {"barrier": {"H": -0.103, "D": -0.073}, "reverse_barrier": {"H": 0.009, "D": 0.006}, "reaction_energy": {"H": -0.112, "D": -0.079}}}, "electrons_in_HSE06": {"gap of GaAs, eV": 1.25, "start": {"iao_charges": {"O218": -0.66, "H219": 0.4, "H220": 0.37, "As12": -0.11}, "hirshfeld_spins": {"As12": 0.57}, "localised orbitals over the valence edge of GaAs": [{"eV": 0.4, "spin": "down", "filling": 0.0, "largest_shares": {"As12": 0.46, "H220": 0.07}}]}, "top": {"iao_charges": {"O218": -0.73, "H219": 0.38, "H220": -0.11, "As12": 0.36}, "hirshfeld_spins": {"As12": 0.28, "Ga11": 0.12, "Ga21": 0.09, "H220": 0.07}, "localised orbitals over the valence edge of GaAs": [{"eV": -0.22, "spin": "up", "filling": 1.0, "largest_shares": {"As12": 0.17, "H220": 0.08, "Ga11": 0.07, "As23": 0.05}}, {"eV": 0.72, "spin": "down", "filling": 0.0, "largest_shares": {"As12": 0.2, "Ga21": 0.13, "H220": 0.11, "Ga11": 0.1}}]}, "end": {"iao_charges": {"O218": -0.72, "H219": 0.38, "H220": -0.13, "As12": 0.44}, "hirshfeld_spins": {"As12": 0.21, "Ga21": 0.14, "H220": 0.11, "Hf152": 0.1}, "localised orbitals over the valence edge of GaAs": [{"eV": 0.57, "spin": "down", "filling": 0.0, "largest_shares": {"As12": 0.17, "Ga21": 0.15, "H220": 0.14, "Ga11": 0.07}}]}}, "ends_in_HSE06": {"start": [{"atom": "O218", "bonds_angstrom": {"H219": 0.973, "H220": 0.98, "Hf198": 2.298}, "bond_angles_degrees": [102.3, 104.6, 112.9]}, {"atom": "H219", "bonds_angstrom": {"O218": 0.973}}, {"atom": "H220", "bonds_angstrom": {"O218": 0.98}}, {"atom": "As12", "bonds_angstrom": {"Ga11": 2.431, "Ga21": 2.458, "Ga10": 2.506}, "bond_angles_degrees": [110.0, 116.7, 118.8]}], "end": [{"atom": "O218", "bonds_angstrom": {"H219": 0.972, "As12": 1.889, "Hf198": 2.335}, "bond_angles_degrees": [107.6, 116.3, 135.9]}, {"atom": "H219", "bonds_angstrom": {"O218": 0.972}}, {"atom": "H220", "bonds_angstrom": {"As12": 1.687, "Hf152": 2.07}, "bond_angles_degrees": [144.6]}, {"atom": "As12", "bonds_angstrom": {"H220": 1.687, "O218": 1.889, "Ga10": 2.494, "Ga11": 2.611}, "bond_angles_degrees": [70.4, 77.0, 83.2, 92.1, 122.1, 127.8]}]}, "near_atoms_in_HSE06_angstrom": {"start": {"H220": [-0.96, 0.69, -0.36], "As12": [-1.18, 0.31, 1.87], "Hf152": [2.19, 0.06, -0.28], "O218": [-1.07, 1.27, -1.15], "O109": [1.18, -1.74, 0.2], "O108": [1.48, 1.91, 0.28], "Ga11": [-0.04, -1.83, 1.77], "O176": [1.67, 0.08, -2.17], "Ga10": [0.17, 2.41, 1.67], "H219": [-1.39, 2.1, -0.75], "O126": [-0.82, -0.34, -3.18], "O161": [-2.82, -0.86, -0.79], "Hf198": [-2.66, 0.21, -2.42], "Hf140": [0.6, 1.06, -3.6], "O144": [1.45, 2.64, -2.56], "O138": [-3.2, 2.17, -2.2], "As9": [-1.49, 4.14, 1.14], "As22": [1.41, 2.28, 3.74], "Ga21": [-2.9, 0.27, 3.63], "O204": [-1.11, 2.3, -4.0], "O186": [-0.71, 4.64, -2.35], "Hf113": [-2.38, 3.81, -3.03], "O105": [-5.15, 1.82, -0.07], "O125": [-5.04, 0.31, -2.43], "Hf200": [-5.19, 2.9, -1.83], "O153": [-4.02, 4.51, -1.89]}, "top, those over 0.1 Å from the start": {"H220": [0.0, 0.0, 0.0], "As12": [-1.03, 0.37, 1.18], "O218": [-1.77, 1.15, -0.46], "O109": [1.28, -1.9, 0.25], "O108": [1.57, 2.01, 0.28], "Ga11": [0.0, -1.94, 1.74], "H219": [-2.12, 2.02, -0.25], "O126": [-0.83, -0.27, -3.01], "O161": [-3.05, -1.01, -0.74], "Hf198": [-2.71, 0.18, -2.26], "Ga21": [-3.05, 0.27, 3.63]}, "end, those over 0.1 Å from the start": {"H220": [0.08, 0.1, 0.13], "As12": [-1.08, 0.41, 1.31], "O218": [-1.89, 1.08, -0.26], "O109": [1.26, -1.9, 0.24], "O108": [1.55, 2.02, 0.29], "Ga11": [-0.05, -1.96, 1.7], "Ga10": [0.23, 2.5, 1.63], "H219": [-2.06, 2.02, -0.12], "O126": [-0.84, -0.26, -2.98], "O161": [-3.04, -1.05, -0.73], "Hf198": [-2.72, 0.15, -2.24], "Ga21": [-2.96, 0.29, 3.5]}}, "other_routes_in_r²SCAN": ["Its top lies 1.28 eV under the given one's, and in it As12–O218 doesn't change as named."], "run_times": ["r²SCAN relaxation in our DFT code (217 atoms): 143 s on 16 vCPUs (AMD EPYC).", "r²SCAN single point with a search for lower states in our DFT code, 2 runs (216 to 217 atoms): 282 to 302 s each on 32 vCPUs (Intel Xeon).", "sketches of the reaction's routes from a model of springs: 5 s on 2 vCPUs (AMD EPYC).", "searches for saddles and their ends with a learned potential, and not DFT (219 atoms): 101 s on one shared H100.", "r²SCAN single point in our DFT code, 4 runs (219 atoms): 98 to 463 s each on 32 vCPUs (AMD EPYC, Intel Xeon).", "r²SCAN relaxation of a reaction's end in our DFT code, 9 runs (216 to 219 atoms): 173 to 651 s each on 32 vCPUs (AMD EPYC, Intel Xeon).", "r²SCAN elastic band in our DFT code, 2 runs (219 atoms): 5,916 to 6,391 s each on 32 vCPUs (AMD EPYC 9755).", "r²SCAN relaxation of a reaction's end in our DFT code, 2 runs (219 atoms): 18 to 25 s each on one H100.", "r²SCAN single point with a search for lower states in our DFT code, 3 runs (219 atoms): 19 to 33 s each on one H100.", "HSE06 relaxation in our DFT code (217 atoms): 416 s on 32 vCPUs (AMD EPYC).", "HSE06 single point with a search for lower states in our DFT code, 4 runs (217 to 219 atoms): 71 to 73 s each on one H100.", "HSE06 relaxation of a reaction's end in our DFT code, 2 runs (219 atoms): 40 to 45 s each on one H100.", "HSE06 elastic band in our DFT code (219 atoms): 517 s on one H100.", "HSE06 relaxation of a reaction's end in our DFT code (216 atoms): 27 s on one H200.", "HSE06 single point with a search for lower states in our DFT code (216 atoms): 58 s on one H200.", "HISS single point with a search for lower states in our DFT code, 3 runs (219 atoms): 92 to 99 s each on one H100.", "HISS single point with a search for lower states in our DFT code, 2 runs (216 to 217 atoms): 81 to 97 s each on one H200.", "RPBE single point with a search for lower states in our DFT code, 3 runs (219 atoms): 17 s each on one H100.", "RPBE single point with a search for lower states in our DFT code, 2 runs (216 to 217 atoms): 167 to 192 s each on 32 vCPUs (AMD EPYC, Intel Xeon).", "r²SCAN+rVV10 single point with a search for lower states in our DFT code, 3 runs (219 atoms): 19 to 23 s each on one H100.", "r²SCAN+rVV10 single point with a search for lower states in our DFT code, 2 runs (216 to 217 atoms): 181 to 193 s each on 32 vCPUs (AMD EPYC).", "LC-ωPBE single point with a search for lower states in our DFT code, 3 runs (219 atoms): 180 to 187 s each on one H100.", "LC-ωPBE single point with a search for lower states in our DFT code, 2 runs (216 to 217 atoms): 142 to 154 s each on one H200.", "r²SCAN displacements of hydrogen in our DFT code, 3 runs (219 atoms): 542 to 1,004 s each on 32 vCPUs (AMD EPYC, AMD EPYC 9755, Intel Xeon)."]}